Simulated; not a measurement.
{"formula": "La4FeSb2S10", "space_group": "Pbcm", "property": "the band gap in LAK, TASK, mTASK or HLE17, semilocal stand-ins for a hybrid", "method": {"name": "a meta-GGA made for gaps, starting from the crystal as relaxed in HSE06", "program": "VASP 6.6.1", "settings": {"functional": "TASK"}, "in_general": "Each meta-GGA is self-consistent on the ground state's structure and magnetic order, without spin–orbit coupling. Against measured gaps, our mean signed errors for s–p semiconductors and for insulators over 4.5 eV were: TASK +0.1 and −0.5 eV, mTASK +0.4 and +0.5, LAK −0.2 and −2.4, HLE17 −0.3 and −1.7, and r²SCAN −0.6 and −2.5. All were low for oxides with empty d shells, and TASK averaged −0.7 in oxides and fluorides. VASP gives the levels, and our own scripts find the band edges. Any check in GPAW calls Libxc through a wrapper of our own for LAK and HLE17, and makes some of its PAW files afresh."}, "structure": {"cell": {"a": 15.04, "b": 7.639, "c": 13.383}, "sites": [["La", "4c", 0.1235, 0.25, 0], ["La", "4c", 0.6263, 0.25, 0], ["La", "4d", 0.1902, 0.621, 0.25], ["La", "4d", 0.4371, 0.3767, 0.25], ["Fe", "4c", 0.3765, 0.25, 0], ["Sb", "4d", 0.0371, 0.9573, 0.25], ["Sb", "4d", 0.285, 0.0471, 0.25], ["S", "4d", 0.1256, 0.2364, 0.25], ["S", "4d", 0.3734, 0.7619, 0.25], ["S", "8e", 0.0438, 0.5743, 0.1055], ["S", "8e", 0.2092, 0.5848, 0.6058], ["S", "8e", 0.2903, 0.0741, 0.6024], ["S", "8e", 0.4656, 0.0864, 0.1054]], "relaxed_in": "HSE06", "starting_structure": "a measured one from the Crystallography Open Database"}, "values": {"band_gap_in_TASK_in_eV": null, "excess_of_the_least_direct_gap_over_the_band_gap_in_TASK_in_eV": null}, "notes_on_the_results": {"notes": ["Band gap in TASK, by VASP, on the structure and in the magnetic order that HSE06 gave: not settled, since VASP was stopped at our time limit for one cycle."]}, "run_times": {"this_calculation": ["VASP, TASK ground state and band-edge search, including its r²SCAN start, unfinished (68 atoms, 12 k-points, spin-polarised): 8.6 h on 60 vCPUs (AMD EPYC)."]}}